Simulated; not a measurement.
{"formula": "ErMoO4Cl", "space_group": "C2/m", "property": "point defect", "of": {"defect": "Tm on Er's site"}, "method": {"name": "HSE06 supercell at one k-point, with the atoms held where r²SCAN left them after a search in PBEsol, and corrected for its size, with the 4f electrons of Tm held in the core, as many as Tm³⁺ has", "program": "VASP 6.6.1, with our DFT code for the band gap and the permittivities, and pydefect 0.10.1 for the correction", "known_error": "This sort of defect wasn't checked systematically, but donors' levels deeper than 0.1 eV were 0.3 eV from measured ones on average, and anion vacancies' 0.5 eV; any level at which the 4f shell of Tm gains or loses an electron is missing, and so is any charge that needs one."}, "notes": ["Charges from +2 to −2 were calculated, in a supercell of 56 atoms whose images lie 9.9 Å apart. There, at one mean-value k-point, away from Γ, VASP relaxed 17 defect structures with PBEsol, and then, with r²SCAN, the best at each charge that the defect held. A relaxation stops, often at its first step in the second functional, once it is predicted to gain under 4 meV more in the first or 8 meV in the second, and that gain is counted. One that runs out of steps may have up to 50 meV left. The size correction (after Kumagai and Oba) uses a static permittivity of 8.2 to 10.2 by axis.", "An electron that might trap itself beside it wasn't sought.", "The remaining notes are on the crystal's structure and ground state.", "Er is calculated as trivalent, with its 4f electrons held in the core, so their moment and levels are left out. Its PAW file is pslibrary's, regenerated with an added f projector that was set by agreement with VASP.", "The gap in r²SCAN is usually too narrow, but the 4f levels that are left out, above all Pr's and Tb's, can really lie inside a wide gap, and make the real one narrower still."], "caution": "Some of these results are doubtful; see the notes after them.", "values": {"stable_charges": null, "transition_levels": null}, "structure": {"cell": {"a": 10.157, "b": 7.162, "c": 6.785, "beta": 107.41}, "sites": [["Er", "4i", 0.2229, 0, 0.1105], ["Mo", "4i", 0.3626, 0, 0.7314], ["O", "4i", 0.2954, 0, 0.4636], ["O", "4i", 0.4569, 0, 0.1989], ["O", "8j", 0.2006, 0.309, 0.1534], ["Cl", "4i", 0.0093, 0, 0.7645]], "relaxed_in": "r²SCAN", "starting_structure": "a calculated one from the Materials Project"}, "ground_state": {"method": "r²SCAN", "program": "our DFT code", "energy_above_hull_meV_per_atom": 0, "magnetic_order_without_4f_moments": "none"}, "notes_on_the_results": {"notes": ["VASP then ran HSE06 on two of the defect's structures and on the perfect cell, with the atoms held. Those are the states that were stable in r²SCAN or might become so, and the hybrid hasn't tested any other charge. The valence-band top is the perfect cell's highest level, moved by r²SCAN's step from its k-point to the true top, and the gap of 3.8 eV is HSE06's by our DFT code. The 4f electrons of Er are held in the core, so any band edge, level or trapping that they would bring is left out.", "Its levels in HSE06 aren't settled, since the study in r²SCAN, with self-interaction taken out, traps a hole on it, and the hybrid binds it less than that study does, and by under 0.6 eV if at all, on a structure from that study.", "Counting from the valence-band top, the study from r²SCAN's energies, in the same gap, has (+1/0) at 0.93 eV. That study's energy at a charge of +1 isn't plain r²SCAN's, whose self-interaction tends to spread a carrier. The trapped hole's energy is taken from its orbital, as calculated in the same structure without that carrier. Not all of that study's levels are settled.", "These further numbers aren't settled. By HSE06's own states, at +1 and 0, (+1/0) lies 0.29 eV above the valence-band top."]}, "run_times": {"this_property": ["Our DFT code, r²SCAN single point (14 atoms, 48 k-points): 9 s on 4 vCPUs (AMD EPYC).", "Our DFT code, HSE06 single point with band energies (14 atoms, 48 k-points, bands at 5 k-points): 2.3 min on 16 vCPUs (AMD EPYC).", "Our DFT code, r²SCAN single point with band energies (14 atoms, 84 k-points, bands at 4 k-points): 12 s on 4 vCPUs (AMD EPYC).", "Our DFT code, r²SCAN DFPT Γ-point phonons, permittivity and Born charges with their ground state (14 atoms, 48 k-points): 4.8 min on 16 vCPUs (AMD EPYC).", "pydefect, finite-size charge corrections, 21 runs: 2 to 5 s each on 4 vCPUs, summing to 59 s.", "Its runs, timed or not, include those on the perfect crystal, and the semilocal search for the defect's structures."]}}